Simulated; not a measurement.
{"formula": "GdRuO4", "space_group": "C2/c", "property": "magnetic ordering temperature, exchange couplings and magnons", "method": {"name": "r²SCAN fit to collinear orders' energies, with a classical Monte Carlo", "program": "The DFT code and UppASD 6.0.2", "known_error": "On insulators in our tests, it came within a quarter of the measured ordering temperature for 8 of 17, and was mostly too high."}, "notes": ["These values belong to the calculated collinear order, which may well not be the real one, and another order would have others.", "The couplings are from the energies of collinear orders, with the relaxed crystal held. 25 runs were made, in cells of up to 24 atoms. The k-meshes have 63 to 150 points. The order's distortion, which is averaged out of the structure, is left out of these runs too. It lowers the calculated order, so the model can understate that order's stability and its ordering temperature.", "The model leaves out anisotropy, which can hold a collinear order against a small gain.", "The Curie–Weiss temperature is much rougher than an ordering temperature, and can have the wrong sign where couplings compete.", "A coupling's neighbours are the number of such pairs that an atom of its first site has, on average.", "The remaining notes are on the crystal's structure and ground state.", "r²SCAN can choose the wrong magnetic order, or give one to a crystal that really has none."], "caution": "Some of these results are doubtful; see the notes after them.", "values": {"neel_temperature_K": null, "mean_field_temperature_K": null, "curie_weiss_temperature_K": -55, "model_keeps_the_order": false, "magnon_bandwidth_meV": null, "mean_spins_with_what_they_induce_μB": {"Gd": 7.0, "Ru": 3.0}, "chief_couplings": [{"pair": "Ru–Ru", "distance_Å": 3.09, "neighbours": 2, "spins": "half opposed", "J_meV": -12.0}, {"pair": "Ru–Ru", "distance_Å": 5.01, "neighbours": 2, "spins": "opposed", "J_meV": -12.9}, {"pair": "Gd–Ru", "distance_Å": 3.44, "neighbours": 2, "spins": "half opposed", "J_meV": -2.2}, {"pair": "Gd–Ru", "distance_Å": 3.94, "neighbours": 2, "spins": "half opposed", "J_meV": -2.3}]}, "structure": {"cell": {"a": 6.791, "b": 10.847, "c": 5.009, "beta": 127.02}, "sites": [["Gd", "4e", 0, 0.1361, 0.25], ["Ru", "4e", 0, 0.5835, 0.25], ["O", "8f", 0.146, 0.2976, 0.6566], ["O", "8f", 0.2325, 0.4611, 0.2269]], "relaxed_in": "r²SCAN", "starting_structure": "a calculated one from the Open Quantum Materials Database"}, "ground_state": {"method": "r²SCAN", "program": "dft", "energy_above_hull_meV_per_atom": 51, "magnetic_order": "antiferromagnetic"}, "notes_on_the_results": {"notes": ["They are fitted to E = −Σ J e·e over pairs of unit vectors, so a positive J favours parallel spins. There are 16 couplings, out to 5.9 Å, which take in those of longer bonds. Of the couplings, 12 are too small to tell from none, and taken as none. The fit misses the energies by 1.4 meV per spin, where those energies span 27 meV per spin. So large a misfit could hide weak couplings that matter, so the results are rough.", "All of one atom's couplings add up to: Gd 0.00, Ru +25.8 meV. In such a sum each counts as positive where it favours this order. In the model, parallel spins lie 23 meV per spin above this order, with the structure held.", "Cooled in UppASD, the model ends in a spiral or canted state, 3.5 meV per spin below this order. That gain is 35.0% of the cooled state's energy. In that state the Ru–Ru pairs at 3.09 Å that are parallel in this order have a mean cosine of −0.30, and the Gd–Ru pairs at 3.44 Å that are parallel in this order have a mean cosine of −1.00.", "In a classical Monte Carlo (UppASD) the cooled state orders at 34 K, against 114 K in mean field. Since that state isn't the collinear order that was calculated, neither of its temperatures is given as a value.", "With the same couplings, quantum spins that all had one S would have mean-field and Curie–Weiss temperatures (S + 1)/S times as large as these classical ones. But the model's moments differ in size, and if the real spins do too, no such factor holds.", "The remaining notes are on the crystal's structure and ground state.", "The crystal lies 51 meV per atom above another structure of this formula, one built by analogy with a form of SmRuO₄, in space group P2_1/c.", "In its magnetic order, a distortion shifts atoms by up to 0.01 Å, which is averaged out in the structure that is given.", "Without a U, the gap in r²SCAN of a compound with moments on an open d shell can be several times too narrow.", "The ground state leaves out spin–orbit coupling, which is strong on Ru, and can change or remove the moments, and with them the order and any gap."]}, "run_times": {"this_property": ["r²SCAN single point, 20 runs (24 atoms, spin-polarised): from 12 s to 44 s (both of those: 72 k-points) on 16 vCPUs (AMD EPYC), summing to 7.0 min.", "r²SCAN single point, 5 runs (12 atoms, 150 k-points, spin-polarised): 22 to 38 s each on 4 vCPUs (AMD EPYC), summing to 2.5 min.", "UppASD, classical Heisenberg Monte Carlo temperature scan with the model's ground state (8 spins and 24 couplings per cell, supercells of some thousands of spins): 59 s on 16 vCPUs (AMD EPYC).", "Together these used 2.3 vCPU-hours."]}}